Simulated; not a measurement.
{"formula": "HfMnSi2", "space_group": "Pbam", "property": "Bader charges", "method": {"name": "r²SCAN, with Bader's analysis of the density", "program": "our DFT code", "known_error": "In our tests on over 100 crystals, our DFT code's and VASP's mean charges of an element differed by 0.01 e in the median, and by about 0.3 e at most, in perchlorates, where our DFT code's match a calculation with all the electrons."}, "notes": ["Sites are numbered by element in the order of the structure's list, and are given only where an element's atoms differ by 0.05 e or more.", "A Bader charge is not an oxidation state: in a salt it's usually smaller, and in an alloy it also counts how the atoms share the space.", "Our own script averages the atoms' charges, and gives any maximum of the density on a bond between two like atoms of a non-metal or metalloid to those atoms.", "Electrons between the atoms, as in an electride, count as an atom's unless the density has a maximum there.", "The values leave out spin–orbit coupling.", "The remaining notes are on the crystal's structure and ground state.", "r²SCAN can give a metal moments that are too large, or that the real one lacks, and can choose the wrong order."], "structure": {"cell": {"a": 8.973, "b": 9.773, "c": 7.866}, "sites": [["Hf", "4g", 0.169, 0.1805, 0], ["Hf", "8i", 0.1734, 0.4523, 0.246], ["Mn", "4e", 0, 0, 0.2449], ["Mn", "8i", 0.0833, 0.7489, 0.2483], ["Si", "4g", 0.0384, 0.6184, 0], ["Si", "4g", 0.1243, 0.8965, 0], ["Si", "4h", 0.0438, 0.6218, 0.5], ["Si", "4h", 0.1101, 0.8972, 0.5], ["Si", "8i", 0.1656, 0.1804, 0.3507]], "relaxed_in": "r²SCAN", "starting_structure": "a calculated one from the Materials Project"}, "values": {"mean_charges_e": {"Hf": 1.51, "Mn": 0.0, "Si": -0.75}, "charges_of_unlike_sites_e": {"Si1": -1.19, "Si2": -1.11, "Si3": -0.62, "Si4": -0.33, "Si5": -0.63}, "mean_basin_volumes_Å3": {"Hf": 13.3, "Mn": 11.6, "Si": 16.3}}, "ground_state": {"method": "r²SCAN", "program": "our DFT code", "energy_above_hull_meV_per_atom": 0, "magnetic_order": "antiferromagnetic"}, "run_times": {"this_property": ["Our DFT code, r²SCAN single point with Bader charges (48 atoms, 150 k-points, spin-polarised): 13 min on 16 vCPUs (AMD EPYC)."]}}